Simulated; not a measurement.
{"formula": "HgGeSe", "space_group": "Pmn2_1", "property": "surface energy and band edges", "of": {"face": "(0 2 1)", "terminations": ["Ge, with Hg at 0.54 Å beneath it as cut", "Ge, with Se at 1.29 Å beneath it as cut"]}, "method": {"name": "r²SCAN+rVV10 on a slab", "program": "dft"}, "notes": ["The cut isn't flat, but goes round some atoms.", "The slab's two sides differ, so its energy and stress are their means, and any pair of numbers is in the order of the terminations.", "The slab is bare and stoichiometric. A learned potential (PET-OMat) chose its cut.", "The values leave out spin–orbit coupling."], "caution": "Some of these results are doubtful; see the notes after them.", "values": {"mean_surface_energy_J_per_m2": null, "ionisation_energy_eV": null, "electron_affinity_eV": null}, "structure": {"cell": {"a": 3.644, "b": 7.457, "c": 5.806}, "sites": [["Hg", "2a", 0, 0.0284, 0], ["Ge", "2a", 0, 0.6318, 0.353], ["Se", "2a", 0, 0.6026, 0.7954]], "relaxed_in": "r²SCAN+rVV10", "starting_structure": "a calculated one from the Alexandria database", "slab": {"atoms": 42, "thickness_A": 22.0, "surface_cell": {"a": 3.64, "b": 13.8, "gamma": 90.0}}}, "ground_state": {"method": "r²SCAN+rVV10", "program": "dft", "energy_above_hull_meV_per_atom": 83, "magnetic_order": "none"}, "notes_on_the_results": {"notes": ["As cut, the slab seems to have an electric field inside, from a polar cut or from charge that passes between its sides, and it wasn't relaxed. Another termination of this face needn't have one. Such a field tilts a slab's levels, and makes its energy depend on its thickness. So its figures are unreliable, and none is given as a value.", "The cut breaks 4.0 Hg–Se (3.39 Å) and 2.0 Ge–Se (2.58 Å) bonds per nm², besides 8.0 Hg–Ge (3.24 Å), 4.0 Hg–Hg (3.45 Å) and 2.0 Ge–Se (3.25 Å) contacts, for the two new faces together.", "The remaining notes are on the crystal's structure and ground state.", "The crystal's relaxation moved far from the starting structure.", "Another structure of this formula, one from Alexandria in space group P2_1/m, lies 12 meV per atom below the crystal.", "In r²SCAN+rVV10, a gap as narrow as this crystal's is often half the real one, or less."], "on_the_method": {"known_error": "None applies, since it gives no value."}}, "run_times": {"this_property": ["The learned potential PET-OMat, first guess at the structure, which DFT may not use (6 atoms): 15 s on 4 vCPUs (AMD EPYC).", "The learned potential PET-OMat, screening and relaxations of candidate slabs, 5 runs (at most 128 atoms): from 44 s (1 face) to 4.3 min (12 faces) on 16 vCPUs (AMD EPYC), summing to 7.8 min.", "r²SCAN+rVV10 single point, 22 runs: from 10 s (18 atoms, 40 k-points, cell with vacuum) to 4.0 min (42 atoms, 60 k-points, cell with vacuum) on 16 vCPUs, summing to 28 min.", "r²SCAN+rVV10 single point, 10 runs: from 15 s (12 atoms, 15 k-points, cell with vacuum) to 49 s (18 atoms, 40 k-points, cell with vacuum) on 4 vCPUs (Intel Xeon), summing to 4.4 min.", "r²SCAN+rVV10 relaxation in a fixed cell, 4 runs (28 k-points, cell with vacuum): from 14 s (12 atoms, 7 steps) to 28 s (18 atoms, 4 steps) on 16 vCPUs, summing to 83 s.", "r²SCAN+rVV10 single point with band energies, 2 runs (18 atoms, 40 k-points, bands at 33 k-points, cell with vacuum): 17 to 40 s each on 16 vCPUs.", "r²SCAN+rVV10 single point with band energies, 2 runs (6 atoms, bands at 1 k-point): 12 s (108 k-points) and 13 s (128 k-points) on 4 vCPUs (Intel Xeon).", "HSE06 single point with band energies (6 atoms, 108 k-points, bands at 6 k-points): 49 s on 16 vCPUs (Intel Xeon).", "HSE06 single point, 2 runs (12 atoms, 15 k-points, cell with vacuum): 16 to 40 s each on 16 vCPUs.", "Together these used 11 vCPU-hours.", "These runs were for 10 cuts of its faces together."]}}